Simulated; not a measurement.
{"formula": "Pb3Bi2S6", "space_group": "C2/m", "property": "lattice thermal conductivity", "of": {"temperature_K": 300}, "method": {"name": "the phonons' Boltzmann equation with three-phonon, four-phonon and isotope scattering, and wave-like tunnelling between branches, on forces from r²SCAN+rVV10", "program": "The DFT code, phono3py 4.13 and FourPhonon 1.3, with our own scripts for the force constants", "known_error": "In our test of r²SCAN near 300 K on 7 crystals with such strongly damped phonons, it was typically a factor of 1.4 from the measured value, and mostly too low."}, "notes": ["The crystal is taken as perfectly ordered, and any mixing of its elements on one kind of site, as in a solid solution, would usually lower the conductivity, and greatly if their masses differ widely.", "The conductivity is a mean over directions, for the perfect lattice as it is at 0 K, whether or not that survives to this temperature.", "The force constants were fitted to the forces in 70 randomly displaced supercells, with Born charges found by perturbation theory with r²SCAN.", "The strongest bonds set the cubic forces' share, which says little of a loosely held atom.", "The carriers' medians are weighted by the heat that each mode carries, and that of the free path needn't be the product of the other two. These medians follow whichever modes still carry the heat, so more scattering can raise them.", "The carriers' speed along a direction is only its part that way, and the figures that name no direction are of the mean.", "Branches are counted from the lowest at each wavevector.", "The phonons' mesh has 234 wavevectors, and a listed mode's share of the heat is that of all its equivalent wavevectors together. The modes nearest Γ also stand for the longer waves that the mesh misses, so their shares, and those of the lowest frequencies, depend on the mesh.", "Tunnelling between branches is in the conductivity, and is left out of the shares of the heat and of the medians.", "An element's sites are numbered in the order in which the structure lists them.", "Wavevectors q are in the reciprocal axes of the conventional cell.", "The vibrations are calculated without spin–orbit coupling, which can shift them with such heavy atoms.", "The remaining notes are on the crystal's structure and ground state.", "The ground state's two gaps alone don't show whether spin–orbit coupling has inverted the bands.", "Without spin–orbit coupling, the gap in r²SCAN+rVV10 of a compound of Pb, Bi or Po can be far wider than the real one, as it is in PbTe and Bi₂Te₃.", "With spin–orbit coupling a gap in r²SCAN+rVV10 is usually too narrow, unless the bands are inverted, so it needn't be nearer the real one than the gap without."], "caution": "Some of these results are doubtful; see the notes after them.", "values": {"conductivity_W_per_m_K": 0.91, "conductivity_by_axis_W_per_m_K": {"a": 0.89, "b": 1.4, "c": 0.48}, "principal_conductivities_W_per_m_K": [0.47, 0.9, 1.4], "isotopically_pure_conductivity_W_per_m_K": 0.91, "conductivity_in_100_nm_grains_W_per_m_K": 0.85, "conductivity_by_axis_within_one_100_nm_grain_W_per_m_K": {"a": 0.82, "b": 1.3, "c": 0.44}, "frequency_below_which_heat_is_carried_in_100_nm_grains_cm-1": {"50%": 35, "90%": 144}, "percent_of_heat_by_the_lowest_three_branches_in_100_nm_grains": 36, "lattice_thermal_diffusivity_mm2_per_s": 0.6, "isochoric_heat_capacity_MJ_per_m3_K": 1.52, "heat_carriers": {"median_free_path_nm": 6.4, "median_speed_km_per_s": 1.3, "median_lifetime_ps": 5.5, "percent_of_heat_capacity_that_carries_half_the_heat": 1.9}, "heat_carriers_along_the_best_direction": {"median_speed_km_per_s": 1.1, "median_lifetime_ps": 3.9, "percent_of_heat_capacity_that_carries_half_the_heat": 2.4}, "heat_carriers_along_the_worst_direction": {"median_speed_km_per_s": 0.78, "median_lifetime_ps": 9.4, "percent_of_heat_capacity_that_carries_half_the_heat": 0.3}, "frequency_below_which_heat_is_carried_cm-1": {"50%": 31, "90%": 135}, "percent_of_heat_by_frequency_cm-1": {"0 to 20": 21, "20 to 40": 39, "40 to 60": 13, "60 to 80": 10, "80 to 100": 3, "100 to 120": 3, "120 to 140": 2, "140 to 160": 2, "160 to 180": 2, "180 to 200": 2, "over 200": 4}, "percent_of_heat_by_branch": {"1": 18, "2": 12, "3": 10, "4": 6, "5": 6, "6": 2, "7 to 66": 46}, "modes_that_carry_the_most_heat": [{"branch": 3, "at": "q = (0, 1/13, 0)", "equivalent_wavevectors": 2, "frequency_cm-1": 21, "speed_km_per_s": 3.2, "lifetime_ps": 16, "percent_of_heat": 3.4}, {"branch": 7, "at": "q = (1/3, 0, −1/3)", "equivalent_wavevectors": 2, "frequency_cm-1": 31, "speed_km_per_s": 3.0, "lifetime_ps": 13, "percent_of_heat": 2.6}, {"branch": 5, "at": "q = (0, 1/13, 1/3)", "equivalent_wavevectors": 4, "frequency_cm-1": 25, "speed_km_per_s": 2.7, "lifetime_ps": 8.6, "percent_of_heat": 2.1}, {"branch": 1, "at": "q = (1/3, 1/13, 0)", "equivalent_wavevectors": 4, "frequency_cm-1": 13, "speed_km_per_s": 1.5, "lifetime_ps": 22, "percent_of_heat": 2.1}, {"branch": 1, "at": "q = (1/3, 0, 0)", "equivalent_wavevectors": 2, "frequency_cm-1": 14, "speed_km_per_s": 1.5, "lifetime_ps": 28, "percent_of_heat": 1.7}, {"branch": 2, "at": "q = (1/3, 1/13, 0)", "equivalent_wavevectors": 4, "frequency_cm-1": 17, "speed_km_per_s": 1.3, "lifetime_ps": 20, "percent_of_heat": 1.4}, {"branch": 4, "at": "q = (0, 0, 1/3)", "equivalent_wavevectors": 2, "frequency_cm-1": 16, "speed_km_per_s": 1.7, "lifetime_ps": 27, "percent_of_heat": 1.3}, {"branch": 5, "at": "q = (1/3, 0, 0)", "equivalent_wavevectors": 2, "frequency_cm-1": 24, "speed_km_per_s": 2.0, "lifetime_ps": 12, "percent_of_heat": 1.3}], "heat_capacity_weighted_anharmonic_linewidth_percent_of_frequency": 6.8, "cubic_forces_at_classical_thermal_displacements_percent_of_harmonic": 22, "four_phonon_percent_of_heat_carrying_phonons_scattering": 15, "tunnelling_percent_of_conductivity": 42}, "structure": {"cell": {"a": 13.523, "b": 4.074, "c": 20.939, "beta": 92.71}, "sites": [["Pb", "4i", 0.0775, 0, 0.3643], ["Pb", "4i", 0.1742, 0, 0.7639], ["Pb", "4i", 0.3643, 0, 0.0456], ["Bi", "4i", 0.0959, 0, 0.1352], ["Bi", "4i", 0.3589, 0, 0.4506], ["S", "2a", 0, 0, 0], ["S", "2c", 0, 0, 0.5], ["S", "4i", 0.1829, 0, 0.2504], ["S", "4i", 0.266, 0, 0.8977], ["S", "4i", 0.2697, 0, 0.5822], ["S", "4i", 0.4356, 0, 0.3358], ["S", "4i", 0.464, 0, 0.1637]], "relaxed_in": "r²SCAN+rVV10", "starting_structure": "a calculated one from the Materials Project"}, "ground_state": {"method": "r²SCAN+rVV10", "program": "dft", "energy_above_hull_meV_per_atom": 4, "magnetic_order": "none"}, "notes_on_the_results": {"notes": ["The direction of the lowest principal value lies 6° from the normal to a and b.", "The conductivity would be 11% higher without four-phonon scattering, and 1% lower in the relaxation-time approximation.", "Our own correction for the longest sound waves, which phono3py's mesh samples poorly, gives 7% of the conductivity.", "The grains' walls are taken to scatter every phonon. The conductivity in grains includes 0.38 W/(m K) of tunnelling, which was calculated again with the walls' scattering added to the modes' widths. The values by axis within one grain include tunnelling.", "Tunnelling isn't calculated again for the mean values without four-phonon scattering and with one isotope of each element, but is held at 0.38 W/(m K).", "By the fitted force constants, the lowest optical mode at Γ is 17 cm⁻¹, moving the atoms mostly along b, with 45% of its kinetic energy on Pb (21% on Pb1 and 15% on Pb3), 42% on Bi (30% on Bi2 and 12% on Bi1) and 13% on S; and the lowest mode of the waves that double the cell, at q = (0, 0, 1/2), is 9 cm⁻¹, moving the atoms mostly along b, with 58% of its kinetic energy on Pb (29% on Pb3 and 28% on Pb2), 28% on Bi (28% on Bi1) and 14% on S. Under 40 cm⁻¹ the fit can be off by tens of cm⁻¹, and can hide a weak instability. A mode can be low because its atoms are heavy, so these shares needn't show which atom is held most loosely.", "At 300 K its phonons are strongly damped. Heat then also shifts their frequencies, which is left out, and can change the value by a third or more.", "A separate calculation of its harmonic spectrum, by frozen waves, found no imaginary mode at its own wavevectors."]}, "run_times": {"this_property": ["Drawing of randomly displaced supercells: 2 s on 4 vCPUs (AMD EPYC).", "r²SCAN+rVV10 single point, 74 runs: from 10 s (66 atoms, 4 k-points) to 2.1 min (110 atoms, 16 k-points) on 16 vCPUs (AMD EPYC), summing to 32 min.", "r²SCAN DFPT permittivity and Born charges with their ground state (22 atoms, 80 k-points, further k-points of its own for the field's response): 3.5 min on 16 vCPUs (AMD EPYC).", "phono3py and FourPhonon, phonon Boltzmann transport with three-phonon scattering and randomly sampled four-phonon processes, after a fit of force constants to given forces (22 atoms, 234 three-phonon q-points): 7.4 min on 16 vCPUs (AMD EPYC).", "Together these used 11 vCPU-hours."]}}